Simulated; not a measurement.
{"formula": "ScHf4Zr4", "space_group": "I4/mmm", "property": "relaxed structure and formation energy", "method": {"name": "r²SCAN", "program": "dft", "known_error": "On alloys and other crystals with few anions or none in our tests, it missed measured formation enthalpies by 0.05 eV per atom and volumes by 1.5% on average. Its competing phases and elements may have used any of our builds. Put on one zero, their energies agreed within 0.13 meV per atom in nine of ten, but about one magnetic run in fifty ended in another state."}, "notes": ["A learned potential took the relaxation's first steps, and DFT finished it. No distortion of lower symmetry was looked for, except any that an order of spins or orbitals brings, so the crystal may be unstable against one.", "The values with spin–orbit coupling rest on a further run, with no atom moved. All the others leave it out.", "The hull is built from a list of measured and predicted phases of these elements, in the same method. Most of those were relaxed by a learned potential and then loosely by DFT, which in a few left the potential's cell as it was.", "In our tests the cohesive energies of 22 transition metals missed by 0.4 eV per atom on average, and a compound carries its elements' errors in proportion.", "The states at the Fermi level are averaged over about 0.1 eV.", "The formation energy is relative to hcp Sc (ferromagnetic in r²SCAN, unlike the real metal; the moments lower that metal by about 40 meV per Sc atom), hcp Hf and ω-Zr (lower in r²SCAN than its usual form).", "Our list of phases has no other structure of this formula, so none was compared."], "structure": {"cell": {"a": 9.639, "c": 4.464}, "sites": [["Sc", "2a", 0, 0, 0], ["Hf", "8i", 0.3391, 0, 0], ["Zr", "8h", 0.3312, 0.3312, 0]], "relaxed_in": "r²SCAN", "before_relaxation": {"source": "a calculated one from the Alexandria database", "space_group": "I4/mmm", "cell": {"a": 9.579, "c": 4.493}, "sites": [["Sc", "2a", 0, 0, 0], ["Hf", "8i", 0.3382, 0, 0], ["Zr", "8h", 0.332, 0.332, 0]]}}, "values": {"formation_energy_eV_per_atom": 0.074, "energy_above_hull_meV_per_atom": 96, "cohesive_energy_eV_per_atom": 5.73, "band_gap_eV": 0.0, "states_at_fermi_level_per_eV_per_atom": 1.39, "unenhanced_sommerfeld_coefficient_mJ_per_K2_per_mol_of_atoms": 3.28, "density_g_per_cm3": 9.0, "volume_Å3_per_atom": 23.04, "magnetic_order": "none", "formation_energy_with_spin_orbit_eV_per_atom": 0.069, "band_gap_with_spin_orbit_eV": 0.0, "states_at_fermi_level_with_spin_orbit_per_eV_per_atom": 1.36, "dimensions_of_bonding": 3, "is_polar": false, "nearest_neighbours_Å": {"Hf–Hf": 3.1, "Zr–Zr": 3.14, "Sc–Zr": 3.21}, "neighbours": {"Sc": "8 Zr at 3.21 Å and 4 Hf at 3.27 Å [cuboctahedron]", "Hf": "5 Hf (1 at 3.10 and 4 at 3.13 Å), 6 Zr (2 at 3.19 and 4 at 3.21 Å) and 1 Sc at 3.27 Å [cuboctahedron]", "Zr": "4 Zr (2 at 3.14 and 2 at 3.25 Å), 6 Hf (2 at 3.19 and 4 at 3.21 Å) and 2 Sc at 3.21 Å [cuboctahedron]"}, "lowest_mixture_of_other_formulas": [{"formula": "HfZr2", "space_group": "P6/mmm", "share_of_atoms": 0.667, "formation_energy_eV_per_atom": -0.03, "structure_is_from": "OQMD"}, {"formula": "ScHf5", "space_group": "P-62m", "share_of_atoms": 0.267, "formation_energy_eV_per_atom": -0.006, "structure_is_from": "the Materials Project"}, {"formula": "Sc", "share_of_atoms": 0.067}], "energy_above_that_mixture_meV_per_atom": 96}, "notes_on_the_results": {"notes": ["No lower state came from starting with parallel or opposed spins."]}, "run_times": {"relaxation_and_ground_state": ["The learned potential PET-MAD, first guess at the structure, which DFT may not use (9 atoms): 10 s on 4 vCPUs (AMD EPYC).", "r²SCAN single point, 13 runs: from 12 s (9 atoms, 160 k-points, light settings) to 91 s (18 atoms, 80 k-points, spin-polarised, light settings) on 4 vCPUs (Intel Xeon), summing to 8.1 min.", "r²SCAN single point, 3 runs (spin-polarised, light settings): from 23 s (18 atoms, 80 k-points) to 65 s (18 atoms, 96 k-points) on 16 vCPUs, summing to 2.1 min.", "r²SCAN relaxation (9 atoms, 180 k-points, 5 steps): 37 s on 4 vCPUs (Intel Xeon).", "r²SCAN single point with band energies (9 atoms, 192 k-points, bands at 129 k-points): 19 s on 16 vCPUs (Intel Xeon).", "r²SCAN single point with density of states (9 atoms, 81 k-points, 648-point k-mesh for the density of states): 30 s on 4 vCPUs (Intel Xeon).", "r²SCAN+SOC single point with density of states (9 atoms, 81 k-points, 648-point k-mesh for the density of states): 15 s on 16 vCPUs (AMD EPYC).", "Together these used 80 vCPU-minutes."]}}